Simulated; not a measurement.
{"title": "Selective deposition: the packing of a layer of EtSH [ethanethiol] on amorphous Si₃N₄ with 4.3 NH₂ and 4.3 NH per nm²", "series": [{"series": "Selective deposition: a layer of EtSH [ethanethiol] on each surface", "what_changes": "the surface"}, {"series": "Selective deposition: a layer of each inhibitor on amorphous Si₃N₄ with 4.3 NH₂ and 4.3 NH per nm²", "what_changes": "the inhibitor"}], "layer": "a layer of C₂H₅S from EtSH, held by S–Si bonds, in place of some of the face's NH₂", "equation": "EtSH + NH₂* → C₂H₅S* + NH₃", "notation": "A star marks what is bound to the surface.", "method": {"slab": "The slab was cut from a glass that learned NEP potentials quenched from the melt, and that r²SCAN+rVV10 relaxed to zero stress. Its lower part is held, and the cut bonds there are capped with H. The learned PET-MAD-S 1.6 annealed both the glass and the slab's top, and r²SCAN+rVV10 then chose among several forms. For this record DFT relaxed all but the 39 held atoms of the slab's 105 (Si₃₁N₄₆H₂₈), in a periodic cell of 10.73 by 10.87 Å at 87° (1.16 nm²) that is 27.5 Å high.", "dft": "Plane-wave PAW DFT, with a cutoff of 510 eV (around which the plane waves fade out), the Γ point alone, Gaussian smearing of 0.01 eV and a dipole correction. Each gas is one molecule in a box, at the same cutoff. Structures were converged on r²SCAN+rVV10's own forces, nearly always to 0.04 eV/Å, and to 0.1 unless a doubt says otherwise, by our optimiser, in which a learned potential only chooses the next point. Each energy is then a single point with a search for lower electronic states, magnetic ones included. The values in HSE06-D3(BJ), optB88-vdW, rev-vdW-DF2 and ωB97M-V are such single points on r²SCAN+rVV10's structures, and not those methods' own minima or saddles.", "form": "Its form is the product of a first reaction on the clean face: condensation of its S–H with the face's N–H group.", "search": "Molecules were added one at a time, from 405 starts in all, which the potential PET-MAD (PET-MAD-S 1.6, learned from r²SCAN without spin), with D3(BJ) added, relaxed and ranked. In that search each took the lowest site that was left, and the earlier ones kept theirs, though DFT may have preferred other sites at each coverage. The best were also annealed from 450 K with a second learned potential. At each listed coverage DFT took a few steps from the best few of each search, and relaxed the lowest. A lower packing may exist."}, "known_errors": ["This method's transition states missed our check against measurements: r²SCAN+rVV10 put 18 of 19, mostly of small molecules on silicon and metals, lower against the gas than experiments do, and was off by 0.38 eV on average (76% of their mean size, or 3.7 decades in a rate at 250 °C), and rev-vdW-DF2 by 0.30 eV (59%). A second check judged r²SCAN+rVV10's mean errors by pass marks that we fixed beforehand. Its measurements are mostly of small molecules, and its desorptions mostly of weakly bound ones, near 200 K. The 55 free-energy barriers to desorption from metals were 22% off, mostly too high, which passes, but is no better than guessing one value for all (rev-vdW-DF2 was 30% off, mostly too low, and misses). Without Au and Ag r²SCAN+rVV10's error is 32%, which would miss. The 31 on bare oxides and graphite were 18% off, which passes (rev-vdW-DF2 was 29% off, and misses). The 20 prefactors of desorption were 1.5 decades off, mostly too high, which only just passes, but is no better than guessing one value for all. The 16 free-energy barriers to a first reaction on metals were 26% off, mostly too low, which misses (rev-vdW-DF2 was 26% off, mostly too low, and misses). The 14 free-energy barriers to a layer's decomposition on metals were 51% off, mostly too high, which misses, and is no better than guessing one value for all (rev-vdW-DF2 was 50% off, and misses). The worst was four times too high, in a perfect layer that left its fragments no free site, and 3 more layers gave no value. The 10 chances that a precursor reacts at a collision were 4.2 decades off, too high in 8, which misses, and is no better than guessing one value for all (rev-vdW-DF2 was 4.0 decades off, too high in 8, and misses). About half of those references are our estimates from the dose that saturates a face, whereas the calculation is for its best site. The 12 chances that H₂ or CH₄ reacts at a collision with a metal were 1.6 decades off, too high in 12, which passes (rev-vdW-DF2 was 1.0 decades off, too high in 10, and passes). The 43 full layers' densities were 27% off, which misses. On metals the outcome was right for 42 of 43 molecules that react on heating, and 18 of 27 that leave whole, which misses. Another 5 of its slowest cases hadn't ended. No rate was checked for a precursor of Mo, Ru or Hf, on a native oxide, or for any precursor on a layer.", "Of 30 random early layers that were searched again, twice as hard and from another seed, 28 (nine on conductors) were compared in r²SCAN+rVV10, as the other two had since been given another form. The full layer's count changed in 10 (36%), by one molecule in seven and by two in three, so its density is rough. At the same coverage the mean energy of adding moved by 0.05 eV on average (4% of its mean size), either way. The first molecule's moved by over 0.1 eV in five, and by 0.69 eV (32%) at most.", "This is one patch of 1.2 nm² of one glass, whose sites differ from each other and from other patches'. Its top has tetrahedra that share an edge, which may be unusually reactive.", "Every molecule takes one form, that of the first on the clean face, and counts only if it lies about as close to the face as that. Later reactions, such as further bonds to the face or cross-links, are left out, as are the barriers to adding each molecule. The cell holds a whole number of molecules, so the density comes in steps of 0.86 per nm². A real layer has disorder and gaps that so small a cell can't show.", "Energies are electronic ones, extrapolated to no smearing, with no zero-point, thermal or entropy terms and no spin–orbit coupling. They hold for this slab and coverage, and the slab's size wasn't varied for this case.", "These are calculated steps on ideal slabs, and no forecast of whether or where a film grows, even where the methods agree. A rule that we built on such steps called 22 of 50 published cases of selective deposition rightly (44%), where always saying “no selectivity” gets 25.", "The Si₃N₄ slab isn't in its lowest form. The values here count from the slab as it was prepared, unless they say otherwise."], "coverages": {"about": "An energy of adding is the equation's, for each molecule that was added since the row before, and is negative where that is favourable. Heights are those of each molecule's top atom above the clean face's four highest heavy atoms. The hidden share and the widest opening (a circle's diameter) are of the molecules' van der Waals spheres, seen from straight above. The spacing is the mean distance to the nearest molecule's foot. Charges are Bader's, for each molecule's largest fragment. All but the energies are r²SCAN+rVV10's.", "in_order": [{"molecules": 0, "per_nm2": 0.0, "protons_on_the_face": {"N–H": 15}, "dipole_e_Å": 0.48, "levels_from_the_vacuum_eV": {"highest_filled": -4.53, "lowest_empty": -0.76}}, {"molecules": 1, "per_nm2": 0.9, "energy_of_adding_eV": {"r²SCAN+rVV10": -0.31, "rev-vdW-DF2": -0.34, "optB88-vdW": -0.4, "HSE06-D3(BJ)": -0.48, "ωB97M-V": -0.33}, "bonds_to_the_face": {"S–Si": {"for_each_molecule": 1.0, "mean_Å": 2.19}}, "heights_Å": [2.0], "spacing_Å": 10.7, "hidden_share": 0.21, "widest_opening_Å": 9.6, "charge_e": -0.73, "protons_on_the_face": {"N–H": 13}, "dipole_e_Å": 0.35, "levels_from_the_vacuum_eV": {"highest_filled": -4.72, "lowest_empty": -0.79}}, {"molecules": 2, "per_nm2": 1.7, "bonds_to_the_face": {"S–Si": {"for_each_molecule": 1.0, "mean_Å": 2.17}}, "heights_Å": [2.1, 2.5], "spacing_Å": 5.6, "hidden_share": 0.4, "widest_opening_Å": 5.6, "charge_e": -0.73, "protons_on_the_face": {"N–H": 11}, "dipole_e_Å": 0.29, "levels_from_the_vacuum_eV": {"highest_filled": -4.87, "lowest_empty": -0.82}}, {"molecules": 3, "per_nm2": 2.6, "bonds_to_the_face": {"S–Si": {"for_each_molecule": 1.0, "mean_Å": 2.16}}, "heights_Å": [2.1, 2.4, 3.0], "spacing_Å": 4.2, "hidden_share": 0.59, "widest_opening_Å": 4.7, "charge_e": -0.72, "protons_on_the_face": {"N–H": 9}, "dipole_e_Å": 0.2, "levels_from_the_vacuum_eV": {"highest_filled": -4.99, "lowest_empty": -0.92}}, {"molecules": 4, "per_nm2": 3.4, "is": "the full layer", "bonds_to_the_face": {"S–Si": {"for_each_molecule": 1.0, "mean_Å": 2.16}}, "heights_Å": [2.2, 2.4, 2.6, 2.9], "spacing_Å": 3.9, "hidden_share": 0.76, "widest_opening_Å": 2.5, "charge_e": -0.71, "protons_on_the_face": {"N–H": 7}, "dipole_e_Å": 0.08, "levels_from_the_vacuum_eV": {"highest_filled": -5.13, "lowest_empty": -1.23}}, {"molecules": 5, "per_nm2": 4.3, "is": "one more than the full layer", "bonds_to_the_face": {"S–Si": {"for_each_molecule": 1.0, "mean_Å": 2.15}}, "heights_Å": [2.2, 2.5, 2.6, 3.3, 4.0], "spacing_Å": 3.4, "hidden_share": 0.82, "widest_opening_Å": 2.0, "charge_e": -0.7, "protons_on_the_face": {"N–H": 5}, "dipole_e_Å": 0.09, "levels_from_the_vacuum_eV": {"highest_filled": -4.95, "lowest_empty": -1.22}}]}, "full_layer": {"criterion": "By our own criterion the layer is full once further molecules would each gain over 0.6 eV less than the first, on average. That includes 0.1 eV, as its first molecule lies deeper than in the separate calculation on the clean face. The rest is the least limit that we use.", "molecules": 4, "per_nm2": 3.4, "count_by_each_method_among_the_listed_coverages": {"r²SCAN+rVV10": 4, "rev-vdW-DF2": 4, "optB88-vdW": 4, "HSE06-D3(BJ)": 4, "ωB97M-V": 4}}, "values": [{"quantity": "the energy of adding the first molecule", "eV": {"r²SCAN+rVV10": -0.31, "rev-vdW-DF2": -0.34, "optB88-vdW": -0.4, "HSE06-D3(BJ)": -0.48, "ωB97M-V": -0.33}, "agreement": "The slab's 5 methods with dispersion agree on the sign, and span 0.17 eV, or 55% of r²SCAN+rVV10's value."}, {"quantity": "the mean energy of adding a molecule, up to the full layer", "eV": {"r²SCAN+rVV10": -0.19, "rev-vdW-DF2": -0.22, "optB88-vdW": -0.28, "HSE06-D3(BJ)": -0.34, "ωB97M-V": -0.21}, "agreement": "The slab's 5 methods with dispersion agree on the sign, and span 0.15 eV, or 79% of r²SCAN+rVV10's value."}], "structure": {"about": "The full layer as r²SCAN+rVV10 relaxed it, in Å, without the hydrogens on carbon. The vacuum lies along +z.", "cell_in_the_plane": [[10.73, 0.0], [0.59, 10.85]], "molecules": ["C 9.02 6.79 15.93; C 7.66 6.31 15.48; S 6.77 7.50 14.40", "C 3.41 5.66 16.09; C 3.16 5.29 14.64; S 1.36 5.18 14.31", "C 5.11 0.67 15.70; C 4.76 2.06 15.20; S 6.13 2.93 14.36", "C -1.19 0.20 15.76; C 0.29 0.38 16.03; S 0.97 1.93 15.33"], "atoms_of_the_face_that_they_are_bonded_to": "Si 6.44 1.74 12.56; Si 1.44 4.26 12.36; Si 7.91 7.50 12.56; Si 1.29 1.40 13.27"}, "notes_on_the_results": {"doubts": ["By r²SCAN+rVV10 this form wouldn't be taken up in 100 s at 100 Pa and then stay for a second, between 100 and 300 °C, so the layer may not form."]}, "run_times": ["search for a layer's packing with the learned potential PET-MAD and D3(BJ), 6 runs (113 to 153 atoms): 2 to 497 s each on 32 vCPUs (AMD EPYC, Intel Xeon).", "r²SCAN+rVV10 relaxation, with the learned potential PET-MAD choosing the steps, 3 runs (105 to 120 atoms): 20 to 86 s each on 16 vCPUs (AMD EPYC).", "r²SCAN+rVV10 single point, with a search for lower electronic states, 8 runs (105 to 130 atoms): 43 to 79 s each on 16 vCPUs (AMD EPYC).", "anneals by molecular dynamics, and relaxations with a learned potential, and not DFT, 5 runs (110 to 130 atoms): 118 to 169 s each on one shared H100.", "r²SCAN+rVV10 start of a relaxation, with the learned potential PET-MAD choosing the steps, 25 runs (110 to 130 atoms): 32 to 87 s each on 16 vCPUs (AMD EPYC, Intel Xeon).", "r²SCAN+rVV10 relaxation of a molecule in the DFT code, with the learned potential PET-MAD choosing the steps, 2 runs (4 to 9 atoms): 22 to 24 s each on 8 vCPUs (AMD EPYC).", "r²SCAN+rVV10 single point of a molecule in the DFT code, with a search for lower electronic states, 2 runs (4 to 9 atoms): 24 to 33 s each on 8 vCPUs (AMD EPYC).", "search for a layer's weakest molecule with the learned potential PET-MAD and D3(BJ) (137 atoms): 93 s on 16 vCPUs (AMD EPYC).", "rev-vdW-DF2 single point, with a search for lower electronic states, 7 runs (105 to 130 atoms): 40 to 65 s each on 16 vCPUs (AMD EPYC).", "optB88-vdW single point, with a search for lower electronic states, 7 runs (105 to 130 atoms): 34 to 57 s each on 16 vCPUs (AMD EPYC).", "HSE06-D3(BJ) single point, with a search for lower electronic states, 7 runs (105 to 130 atoms): 11 to 17 s each on one H200.", "ωB97M-V single point, with a search for lower electronic states, 7 runs (105 to 130 atoms): 19 to 29 s each on one H200.", "rev-vdW-DF2 single point of a molecule in the DFT code, with a search for lower electronic states, 2 runs (4 to 9 atoms): 18 to 22 s each on 8 vCPUs (AMD EPYC).", "optB88-vdW single point of a molecule in the DFT code, with a search for lower electronic states, 2 runs (4 to 9 atoms): 20 to 24 s each on 8 vCPUs (AMD EPYC).", "HSE06-D3(BJ) single point of a molecule in the DFT code, with a search for lower electronic states, 2 runs (4 to 9 atoms): 18 to 32 s each on 8 vCPUs (AMD EPYC).", "ωB97M-V single point of a molecule in the DFT code, with a search for lower electronic states, 2 runs (4 to 9 atoms): 53 to 85 s each on 8 vCPUs (AMD EPYC)."]}